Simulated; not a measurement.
{"formula": "FeTi3S6", "space_group": "R-3", "property": "magnetic ordering temperature, exchange couplings and magnons", "method": {"name": "r²SCAN linear response, with a classical Monte Carlo", "program": "The DFT code and UppASD 6.0.2"}, "notes": ["The spins are turned slightly, with all the electrons free to relax, and the energy is mapped on E = −Σ J e·e over pairs of unit vectors, so a positive J favours parallel spins.", "The Curie–Weiss temperature is much rougher than an ordering temperature, and can have the wrong sign where couplings compete.", "A coupling's neighbours are the number of such pairs that an atom of its first site has, on average.", "An element's sites are numbered as they come in the structure.", "The remaining notes are on the crystal's structure and ground state.", "Without a U, r²SCAN can turn an insulating sulfide or selenide with moments into a metal, as r²SCAN did GaV₄S₈ in our tests, though most such metals had no gap in HSE06 either.", "r²SCAN can give a metal moments that are too large, or that the real one lacks, and can choose the wrong order."], "caution": "The crystal's structure or ground state is in some doubt; see the notes after the results.", "values": {"curie_temperature_K": 348, "mean_field_temperature_K": 417, "curie_weiss_temperature_K": 417, "model_keeps_the_order": true, "magnon_bandwidth_meV": 152, "spin_wave_stiffness_meV_Å2": 830, "exchange_stiffness_pJ_per_m": 4.3, "mean_spins_with_what_they_induce_μB": {"Fe": 2.27}, "chief_couplings": [{"pair": "Fe–Fe", "distance_Å": 5.97, "neighbours": 6, "J_meV": 3.4}, {"pair": "Fe–Fe", "distance_Å": 6.67, "neighbours": 6, "J_meV": 10.9}, {"pair": "Fe–Fe", "distance_Å": 8.95, "neighbours": 6, "J_meV": 2.7}, {"pair": "Fe–Fe", "distance_Å": 10.75, "neighbours": 6, "J_meV": 0.8}, {"pair": "Fe–Fe", "distance_Å": 10.75, "neighbours": 6, "J_meV": 0.1}]}, "structure": {"cell": {"a": 5.967, "c": 17.126}, "sites": [["Fe", "3a", 0, 0, 0], ["Ti", "3b", 0, 0, 0.5], ["Ti", "6c", 0, 0, 0.1671], ["S", "18f", 0.0018, 0.3342, 0.0834]], "relaxed_in": "r²SCAN", "starting_structure": "a calculated one from the Alexandria database"}, "ground_state": {"method": "r²SCAN", "program": "dft", "energy_above_hull_meV_per_atom": 0, "magnetic_order": "ferrimagnetic"}, "notes_on_the_results": {"notes": ["In this calculation it is a metal. The moments on Ti1 (0.46 μB) and Ti2 (0.41 μB) count as induced, and not as spins. Induced moments are by Hirshfeld's partitioning.", "All of one atom's couplings add up to: Fe +108 meV. The model fades them out between 12 and 24 Å, and each sum is of the faded ones, though the chief couplings are given whole.", "In the model this order is stable against every small turn, so no spiral, canting or other order lies lower.", "The magnons are from linear spin-wave theory without anisotropy. Their stiffness is the geometric mean of three principal values that run from 680 to 1200 meV Å². The higher magnons would be broadened by the electrons' spin flips.", "The response is on a k-mesh of 648 points, with a smearing of 0.1 eV.", "A metal's distant couplings converge slowly. In our test on 142 metals of up to 16 atoms, by the force theorem, a k-mesh 1.5 times as fine, with the couplings faded out by 36 Å, changed the mean-field temperature by a median 1%. It changed those stiffnesses and magnon speeds that we would give as values by a median 3%, and one in ten by over 14%, and it reversed the order's stability against small turns in 9 of the metals.", "The remaining notes are on the crystal's structure and ground state.", "Learned potentials relaxed some other structures of this formula and put them higher, and DFT didn't calculate them, so one may still be lower."]}, "run_times": {"this_property": ["r²SCAN single point (10 atoms, 98 k-points, spin-polarised, light settings): 10 s on 4 vCPUs (Intel Xeon).", "r²SCAN single point with exchange couplings (10 atoms, 648 k-points, spin-polarised): 3.8 min on 8 vCPUs (Intel Xeon).", "UppASD, classical Heisenberg Monte Carlo temperature scan with the model's ground state and spin waves (1 spin and 169 couplings per cell, supercells of some thousands of spins): 4.5 min on 2 vCPUs (AMD EPYC).", "Together these used 40 vCPU-minutes."]}}